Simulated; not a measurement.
{"formula": "Ba2CaB6O12", "space_group": "R-3", "property": "electric field gradients and quadrupole couplings", "method": {"name": "r²SCAN", "program": "dft", "known_error": "In our tests on 74 crystals, 83 quadrupole couplings of various elements lay typically 10% from the measured ones, and within 25% four times in five, though small ones can be far off."}, "notes": ["The gradients are for atoms at rest. Vzz is the tensor's principal value of largest size. A coupling is the size of eQVzz/h, for the isotope's tabulated quadrupole moment Q (Stone, IAEA, INDC(NDS)-0833, 2021). A site's number counts its element's sites in the structure's order.", "The remaining notes are on the crystal's structure and ground state.", "The gap in r²SCAN is typically 20 to 30% too narrow, by our tests."], "structure": {"cell": {"a": 7.174, "c": 17.607}, "sites": [["Ba", "6c", 0, 0, 0.2084], ["Ca", "3a", 0, 0, 0], ["B", "18f", 0.0463, 0.218, 0.5839], ["O", "18f", 0.0008, 0.2499, 0.9131], ["O", "18f", 0.0443, 0.2104, 0.4142]], "relaxed_in": "r²SCAN", "starting_structure": "a measured one from the Crystallography Open Database"}, "values": {"sites": {"Ba": {"Vzz_1e21_V_per_m2": 9.74, "asymmetry": 0.0, "isotope": "137Ba", "quadrupole_coupling_size_MHz": 55.6, "highest_NQR_line_MHz": 27.8}, "Ca": {"Vzz_1e21_V_per_m2": -2.81, "asymmetry": 0.0, "isotope": "43Ca", "quadrupole_coupling_size_MHz": 2.77, "highest_NQR_line_MHz": 0.594}, "B": {"Vzz_1e21_V_per_m2": 2.56, "asymmetry": 0.65, "Vzz_axis": "along c", "isotope": "11B", "quadrupole_coupling_size_MHz": 2.51, "highest_NQR_line_MHz": 1.34}, "O1": {"Vzz_1e21_V_per_m2": -6.19, "asymmetry": 0.3, "isotope": "17O", "quadrupole_coupling_size_MHz": 3.83, "highest_NQR_line_MHz": 1.13}, "O2": {"Vzz_1e21_V_per_m2": 7.72, "asymmetry": 0.46, "isotope": "17O", "quadrupole_coupling_size_MHz": 4.78, "highest_NQR_line_MHz": 1.38}}}, "ground_state": {"method": "r²SCAN", "program": "dft", "energy_above_hull_meV_per_atom": 0, "magnetic_order": "none"}, "notes_on_the_results": {"notes": ["By Löwdin's projections, B's p orbital along the axis of Vzz holds 0.53 electrons, and the two across it 0.63 each on average. These counts move charge from anions to cations, so they compare only between sites with like neighbours, and to about 0.03 electron. So small an imbalance says little about the gradient."]}, "run_times": {"this_property": ["r²SCAN single point with electric field gradients (21 atoms, 162 k-points): 5 s on 16 vCPUs (AMD EPYC).", "r²SCAN single point (21 atoms, 162 k-points): 5 s on 16 vCPUs (AMD EPYC).", "Together these used 2.7 vCPU-minutes."]}}